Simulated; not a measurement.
{"formula": "NaLu(CO3)2", "space_group": "C2/c", "property": "electric field gradients and quadrupole couplings", "method": {"name": "r²SCAN", "program": "dft", "known_error": "In our tests on 74 crystals, 83 quadrupole couplings of various elements lay typically 10% from the measured ones, and within 25% four times in five, though small ones can be far off."}, "notes": ["The gradients are for atoms at rest. Vzz is the tensor's principal value of largest size. A coupling is the size of eQVzz/h, for the isotope's tabulated quadrupole moment Q (Stone, IAEA, INDC(NDS)-0833, 2021). A site's number counts its element's sites in the structure's order.", "Spin–orbit coupling is left out, which can move the gradients at and beside Lu. In our tests it moved some heavy elements' by next to nothing, and Bi's in Bi₂Se₃ by over half.", "The remaining notes are on the crystal's structure and ground state.", "The gap in r²SCAN is typically 20 to 30% too narrow, by our tests."], "caution": "Some of these results are doubtful; see the notes after them.", "structure": {"cell": {"a": 8.147, "b": 9.764, "c": 6.345, "beta": 106.91}, "sites": [["Na", "4e", 0, 0.1244, 0.25], ["Lu", "4e", 0, 0.677, 0.25], ["C", "8f", 0.2305, 0.4035, 0.239], ["O", "8f", 0.1216, 0.3239, 0.1088], ["O", "8f", 0.1287, 0.1464, 0.6366], ["O", "8f", 0.203, 0.4677, 0.7447]], "relaxed_in": "r²SCAN", "starting_structure": "a guess, made by putting other elements into another crystal's structure, and relaxing or resizing it with learned potentials"}, "values": {"sites": {"Na": {"Vzz_1e21_V_per_m2": -0.74, "asymmetry": 0.86, "Vzz_axis": "towards a neighbouring O", "isotope": "23Na", "quadrupole_coupling_size_MHz": 1.87, "highest_NQR_line_MHz": 1.05}, "Lu": {"Vzz_1e21_V_per_m2": 8.74, "asymmetry": 0.54, "isotope": "175Lu", "quadrupole_coupling_size_MHz": 738, "highest_NQR_line_MHz": 153}, "C": {"Vzz_1e21_V_per_m2": 3.04, "asymmetry": 0.05}, "O1": {"Vzz_1e21_V_per_m2": 12.4, "asymmetry": 0.86, "isotope": "17O", "quadrupole_coupling_size_MHz": 7.7, "highest_NQR_line_MHz": 2.09}, "O2": {"Vzz_1e21_V_per_m2": 12.1, "asymmetry": 0.9, "isotope": "17O", "quadrupole_coupling_size_MHz": 7.47, "highest_NQR_line_MHz": 2.01}, "O3": {"Vzz_1e21_V_per_m2": 12.5, "asymmetry": 0.95, "isotope": "17O", "quadrupole_coupling_size_MHz": 7.71, "highest_NQR_line_MHz": 2.06}}}, "ground_state": {"method": "r²SCAN", "program": "dft", "energy_above_hull_meV_per_atom": 0, "magnetic_order": "none"}, "notes_on_the_results": {"notes": ["Where the asymmetry is near 1, Vzz's sign and axis say little.", "The remaining notes are on the crystal's structure and ground state.", "Learned potentials relaxed some other structures of this formula and put them higher, and DFT didn't calculate them, so one may still be lower."]}, "run_times": {"this_property": ["r²SCAN single point with electric field gradients (20 atoms, 160 k-points): 17 s on 16 vCPUs (Intel Xeon)."]}}